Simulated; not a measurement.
{"formula": "LaAg2F8", "space_group": "I422", "property": "magnetic moments under pressure", "method": {"name": "r²SCAN, from cells of slightly less and more volume with the shape and atoms relaxed, at 0 K", "program": "dft", "known_error": "In our tests of r²SCAN on three strongly magnetic metals, the net moment's fall with pressure was within 12% of the measured one in two of them, but three times too small in YFe₂, and in 29 crystals whose d ln m/d ln V was 1 or more, another meta-GGA found no magnetic order in half, and typically differed by a factor of two in the rest."}, "notes": ["The remaining notes are on the crystal's structure and ground state.", "Without a U, r²SCAN can turn an insulating oxide or halide with moments into a metal.", "r²SCAN can give a metal moments that are too large, or that the real one lacks, and can choose the wrong order."], "caution": "Some of these results are doubtful; see the notes after them.", "values": {"log_moment_slope_with_log_volume": 0.02, "hydrostatic_bulk_modulus_GPa": 33.8}, "structure": {"cell": {"a": 5.62, "c": 11.165}, "sites": [["Ag", "4d", 0, 0.5, 0.25], ["La", "2a", 0, 0, 0], ["F", "16k", 0.1709, 0.3073, 0.8738]], "relaxed_in": "r²SCAN", "starting_structure": "a calculated one from the Alexandria database"}, "ground_state": {"method": "r²SCAN", "program": "dft", "energy_above_hull_meV_per_atom": 75, "magnetic_order": "ferromagnetic", "kind_of_order_is_decided_in_this_method": false}, "notes_on_the_results": {"notes": ["With 2% less and more volume (steps of 0.02 in ln V), and the shape and atoms relaxed, in the same magnetic order, the pressure changes by +0.71 and −0.64 GPa, which is a bulk modulus of 33.8 GPa. Each 1% of volume changes a by 0.48% and c by 0.04%.", "The integral of the spin density's size, which is 0.10 μB per atom, changes by −0.05% when squeezed and by +0.04% when stretched, so d ln m/d ln V is 0.02. The net moment doesn't change.", "Its elastic constants didn't settle whether the structure is mechanically stable, and these results are for it with its symmetry kept.", "The remaining notes are on the crystal's structure and ground state.", "The magnetic order is undecided, since the lowest states are too close to rank with confidence.", "The ground state's Fermi level lies about 0.2 eV above a gap of about 1.0 eV, with 1 electron between them for every 11 atoms, and about 0.1 eV below a gap of about 0.4 eV, with 1 hole between them for every 11 atoms."]}, "run_times": {"this_property": ["r²SCAN relaxation in a fixed cell, 5 runs (11 atoms, 600 k-points, spin-polarised): from 18 s (1 step) to 31 s (4 steps) on 16 vCPUs (AMD EPYC), summing to 2.0 min."]}}